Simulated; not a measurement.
{"formula": "As2O5", "space_group": "P2_12_12_1", "property": "band gap", "method": {"name": "HSE06, without phonons or spin–orbit coupling, but for the values that name the coupling", "program": "dft", "known_error": "In our tests on 150 semiconductors to which it gave 1 to 4 eV, HSE06 missed the measured gap by 0.3 eV on average, and was up to about 1 eV too narrow in ionic ones."}, "structure": {"cell": {"a": 4.643, "b": 8.49, "c": 8.692}, "sites": [["As", "4a", 0.1156, 0.0326, 0.284], ["As", "4a", 0.1221, 0.6528, 0.902], ["O", "4a", 0.0492, 0.0049, 0.4748], ["O", "4a", 0.0965, 0.3161, 0.5408], ["O", "4a", 0.1392, 0.1088, 0.7538], ["O", "4a", 0.1755, 0.52, 0.3306], ["O", "4a", 0.2109, 0.2233, 0.2525]], "relaxed_in": "r²SCAN", "starting_structure": "a measured one from the Crystallography Open Database"}, "values": {"band_gap_eV": 3.77, "gap_type": "direct", "valence_top_at": "Γ", "conduction_bottom_at": "Γ", "least_direct_gap_eV": 3.77, "band_gap_with_spin_orbit_eV": 3.77}, "ground_state": {"method": "r²SCAN", "program": "dft", "energy_above_hull_meV_per_atom": 0, "band_gap_eV": 2.52, "magnetic_order": "none"}, "notes_on_the_results": {"notes": ["Spin–orbit coupling doesn't change the gap in r²SCAN on this structure, and so is taken not to change HSE06's."]}, "run_times": {"this_property": ["HSE06 single point with band energies (28 atoms, 45 k-points, bands at 7 k-points): 78 s on 16 vCPUs (AMD EPYC).", "r²SCAN+SOC single point with band energies (28 atoms, 45 k-points, with a search for the band edges over many further k-points): 2.0 min on 16 vCPUs (AMD EPYC).", "Together these used 53 vCPU-minutes.", "Of these, the runs added for a study of the band edges with spin–orbit coupling (methods run: r²SCAN+SOC) used 32 vCPU-minutes.", "A calculation may also rest on runs that weren't added for it."]}}